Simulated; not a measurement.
{"formula": "Ga2TeSe2", "space_group": "Cc", "property": "relaxed structure and formation energy", "method": {"name": "r²SCAN+rVV10", "program": "dft"}, "notes": ["A learned potential took the relaxation's first steps, and DFT finished it. No distortion of lower symmetry was looked for, except any that an order of spins or orbitals brings, so the crystal may be unstable against one.", "The values with spin–orbit coupling rest on a further run, with no atom moved. All the others leave it out.", "The hull is built from a list of measured and predicted phases of these elements, in the same method. Most of those were relaxed by a learned potential and then loosely by DFT, which in a few left the potential's cell as it was.", "A label such as Ga1 counts that element's sites, in the structure's order.", "The formation energy is relative to α-Ga, trigonal Te and trigonal Se.", "The gap in r²SCAN+rVV10 is typically 20 to 30% too narrow, by our tests."], "structure": {"cell": {"a": 11.899, "b": 7.017, "c": 7.638, "beta": 120.88}, "sites": [["Ga", "4a", 0, 0.0547, 0], ["Ga", "4a", 0.1673, 0.3934, 0.5057], ["Te", "4a", 0.0171, 0.4164, 0.1082], ["Se", "4a", 0.2065, 0.0895, 0.6528], ["Se", "4a", 0.3642, 0.4118, 0.1246]], "relaxed_in": "r²SCAN+rVV10", "before_relaxation": {"source": "a calculated one from the Open Quantum Materials Database", "space_group": "Cc", "cell": {"a": 12.066, "b": 7.099, "c": 7.775, "beta": 120.93}, "sites": [["Ga", "4a", 0, 0.0568, 0], ["Ga", "4a", 0.1675, 0.3941, 0.5054], ["Te", "4a", 0.0158, 0.42, 0.1079], ["Se", "4a", 0.2073, 0.0857, 0.6438], ["Se", "4a", 0.3643, 0.4091, 0.1234]]}}, "values": {"formation_energy_eV_per_atom": -0.574, "energy_above_hull_meV_per_atom": 26, "cohesive_energy_eV_per_atom": 3.37, "band_gap_eV": 1.65, "gap_is_direct": true, "least_direct_gap_eV": 1.65, "density_g_per_cm3": 5.16, "volume_Å3_per_atom": 27.37, "magnetic_order": "none", "formation_energy_with_spin_orbit_eV_per_atom": -0.57, "band_gap_with_spin_orbit_eV": 1.55, "least_direct_gap_with_spin_orbit_eV": 1.55, "dimensions_of_bonding": 3, "is_polar": true, "nearest_neighbours_Å": {"Ga–Se": 2.34, "Ga–Te": 2.62}, "neighbours": {"Ga1": "3 Se (1 at 2.34, 1 at 2.47 and 1 at 2.48 Å) and 1 Te at 2.64 Å [GaSe₃Te tetrahedron, angles 100 to 121°]", "Ga2": "2 Se at 2.34 and 2.45 Å and 2 Te at 2.62 and 2.65 Å [GaSe₂Te₂ tetrahedron, angles 99 to 117°]", "Te": "3 Ga (1 at 2.62, 1 at 2.64 and 1 at 2.65 Å)", "Se1": "2 Ga at 2.34 Å (105° apart)", "Se2": "3 Ga (1 at 2.45, 1 at 2.47 and 1 at 2.48 Å)"}, "shortest_distances_of_other_pairs_Å": {"Ga–Ga": 3.71}, "lowest_mixture_of_other_formulas": [{"formula": "Ga2Se3", "space_group": "Cc", "share_of_atoms": 0.667, "formation_energy_eV_per_atom": -0.694, "structure_is_from": "the Materials Project"}, {"formula": "Ga2Te3", "space_group": "Cc", "share_of_atoms": 0.333, "formation_energy_eV_per_atom": -0.382, "structure_is_from": "the Materials Project"}], "energy_above_that_mixture_meV_per_atom": 16}, "measured": ["Measured on Ga2TeSe2 (I41md): volume 28.26 Å³/atom (diffraction)."], "notes_on_the_results": {"notes": ["Through its 1 Te and 3 Se, Ga1 shares corners with 7 Ga (Ga–Se/Te–Ga 102 to 110°). Through its 2 Te and 2 Se, Ga2 shares corners with 7 Ga (Ga–Se/Te–Ga 102 to 110°).", "The crystal lies 26 meV per atom above another structure of this formula, one from the Materials Project in space group I4_1md. That structure has a formation energy of −0.600 eV per atom and 28.4 Å³ per atom, and is listed with 10 atoms in its primitive cell. On its own mesh of k-points, that structure's gap is 2.1 eV in r²SCAN+rVV10. The Materials Project or the COD lists a sample in that space group.", "No moments survive from a start with parallel spins.", "The band gap is direct, at Γ."], "on_the_method": {"known_error": "On compounds with a large volume per atom in our tests, it missed measured formation enthalpies by 0.06 eV per atom and volumes by 1.7% on average. Its competing phases and elements may have used any of our builds. Put on one zero, their energies agreed within 0.13 meV per atom in nine of ten, but about one magnetic run in fifty ended in another state."}}, "run_times": {"relaxation_and_ground_state": ["The learned potential PET-MAD, first guess at the structure, which DFT may not use (10 atoms): 10 s on 4 vCPUs (AMD EPYC).", "r²SCAN+rVV10 single point, 2 runs (10 atoms): 8 s (24 k-points) and 20 s (36 k-points, spin-polarised) on 4 vCPUs (AMD EPYC).", "r²SCAN+rVV10 single point (10 atoms, 144 k-points): 11 s on 16 vCPUs (AMD EPYC).", "r²SCAN+rVV10 relaxation (10 atoms, 36 k-points, 6 steps): 11 s on 16 vCPUs (AMD EPYC).", "r²SCAN+rVV10 single point with band energies (10 atoms, 36 k-points, bands at 77 k-points): 12 s on 16 vCPUs (AMD EPYC).", "r²SCAN+rVV10 single point with band energies (10 atoms, 36 k-points, bands at 5 k-points): 10 s on 4 vCPUs (AMD EPYC).", "r²SCAN+rVV10+SOC single point with band energies (10 atoms, 24 k-points, bands at 12 k-points): 15 s on 16 vCPUs (AMD EPYC).", "Together these used 16 vCPU-minutes."]}}